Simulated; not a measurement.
{"formula": "Y2GaSbO7", "space_group": "Imma", "property": "band gap under pressure", "method": {"name": "r²SCAN, from cells of slightly less and more volume with the shape and atoms relaxed, at 0 K", "program": "dft", "known_error": "In our tests of r²SCAN on nine mostly stiff crystals without moments, the gap's dE/d ln V was on average 1.0 eV from the measured one and its dE/dP 7 meV per GPa, though a soft crystal's error per GPa can be many times that."}, "notes": ["The slopes leave out spin–orbit coupling, which can change them.", "The remaining notes are on the crystal's structure and ground state.", "The gap in r²SCAN is typically 20 to 30% too narrow, by our tests."], "values": {"gap_slope_with_pressure_meV_per_GPa": 37.8, "gap_slope_with_log_volume_eV": -7.25, "least_direct_gap_slope_with_log_volume_eV": -7.25, "hydrostatic_bulk_modulus_GPa": 192}, "structure": {"cell": {"a": 7.149, "b": 7.274, "c": 10.174}, "sites": [["Y", "4a", 0, 0, 0], ["Y", "4c", 0.25, 0.25, 0.25], ["Ga", "4d", 0.25, 0.25, 0.75], ["Sb", "4b", 0, 0, 0.5], ["O", "4e", 0, 0.25, 0.1263], ["O", "4e", 0, 0.25, 0.4194], ["O", "4e", 0, 0.25, 0.8331], ["O", "16j", 0.2046, 0.0391, 0.6257]], "relaxed_in": "r²SCAN", "starting_structure": "a guess, made by putting other elements into another crystal's structure, and relaxing or resizing it with learned potentials"}, "ground_state": {"method": "r²SCAN", "program": "dft", "energy_above_hull_meV_per_atom": 2, "band_gap_eV": 3.39, "band_gap_with_spin_orbit_eV": 3.39, "magnetic_order": "none"}, "notes_on_the_results": {"notes": ["With 2% less and more volume (steps of 0.02 in ln V), and the shape and atoms relaxed, the pressure changes by +4.00 and −3.66 GPa, which is a bulk modulus of 192 GPa. Each 1% of volume changes a by 0.31%, b by 0.35% and c by 0.34%.", "The r²SCAN gap changes by +146 meV when squeezed and by −144 meV when stretched, so dE/d ln V is −7.25 eV and dE/dP is 37.8 meV per GPa.", "The gap stays direct, so the least direct gap has nearly the same slope."]}, "run_times": {"this_property": ["r²SCAN relaxation in a fixed cell, 6 runs (22 atoms, 144 k-points): from 11 s (1 step) to 16 s (3 steps) on 16 vCPUs (AMD EPYC), summing to 77 s.", "r²SCAN single point with band energies, 3 runs (22 atoms, 48 k-points, bands at 18 k-points): 16 to 19 s each on 4 vCPUs (AMD EPYC), summing to 51 s.", "Together these used 24 vCPU-minutes."]}}